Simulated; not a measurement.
{"formula": "Y2CS", "space_group": "R-3m", "property": "spin–orbit splittings at the band edges", "method": {"name": "r²SCAN with spin–orbit coupling", "program": "dft", "known_error": "In our tests on 11 semiconductors with no atom heavier than tellurium, r²SCAN's split-off energies were typically 5% under the measured ones (in Carrier and Wei, arXiv:cond-mat/0403409), while its gaps are usually too narrow, and its spin splittings have had only one test against measurement (Sakano et al., arXiv:1205.3005)."}, "notes": ["The bands, and so the gap, were made self-consistent with spin–orbit coupling, with no atom moved.", "The crystal has an inversion, which with time reversal keeps every level twofold, so no band's spins are split.", "Coordinates of k are in the reciprocal axes of the conventional cell."], "caution": "The crystal's structure or ground state is in some doubt; see the notes after the results.", "values": {"r²SCAN_gap_without_the_coupling_eV": 0.12, "r²SCAN_gap_with_the_coupling_eV": 0.1, "valence_top_at": "Γ", "conduction_bottom_at": "zone-boundary point k = (0, 0.5, 1)", "valence_spin_splitting_meV": 0, "valence_spin_splitting_coefficient_α_eV_Å": 0, "conduction_spin_splitting_meV": 0, "conduction_spin_splitting_coefficient_α_eV_Å": 0}, "structure": {"cell": {"a": 3.72, "c": 19.074}, "sites": [["Y", "6c", 0, 0, 0.263], ["C", "3a", 0, 0, 0], ["S", "3b", 0, 0, 0.5]], "relaxed_in": "r²SCAN", "starting_structure": "a calculated one from the Alexandria database"}, "ground_state": {"method": "r²SCAN", "program": "dft", "energy_above_hull_meV_per_atom": 0, "magnetic_order": "none"}, "notes_on_the_results": {"notes": ["Without the coupling, neither edge is a threefold level that lies clear of the other bands, so no split-off energy is given.", "The remaining notes are on the crystal's structure and ground state.", "In r²SCAN, a gap as narrow as this crystal's is often half the real one, or less."]}, "run_times": {"this_property": ["r²SCAN+SOC single point with band energies (4 atoms, 196 k-points, with a search for the band edges over many further k-points): 12 s on 4 vCPUs (AMD EPYC)."]}}